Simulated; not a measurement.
{"title": "Electromigration barriers: the Si vacancy on TaSi2(10-10)", "crystal": {"formula": "TaSi2", "structure": "C40", "space group": "P6_222 (180)", "r²SCAN conventional cell's edges in Å, and its angles": [4.777, 4.777, 6.557, 90.0, 90.0, 120.0]}, "face": "A bare cut whose top atoms have shifted to the lowest form that was found within its own cell, 0.13 J/m² under the relaxed ideal cut in r²SCAN. The learned potentials PET-MAD and PET-OMat proposed such forms, and DFT relaxed their lowest few. Such a form can have a whole layer shifted, or two atoms exchanged. There was no search for a wider reconstruction or for segregation. It has Si outermost. The face was chosen before that search, among relaxed ideal cuts. Of this plane's 6 cuts this was the lowest in r²SCAN, at the exact composition. Those cuts are all between whole layers. A face with only part of its top layer wasn't among them, and can be lower.", "method": "Plane-wave PAW DFT, in a periodic slab of 84 atoms, 9.1 Å thick, with its lowest layers held, about 15 Å of vacuum and a dipole correction, at the perfect crystal's lattice at 0 K, with no spin–orbit coupling or zero-point energy. The learned potential PET-MAD proposed the starting structures, and gives none of the values. Structures and vibrations are r²SCAN's, without spin, with 0.25 eV of Gaussian smearing and k-points about 0.24 Å⁻¹ apart. Energies are single points on an interpolated mesh that is twice as fine, extrapolated from 0.15 eV of smearing to none, each with a search for lower electronic and magnetic states at 0.27 Å⁻¹. PBEsol and RPBE take those structures, scaled to their own volumes of the crystal. The smooth cutoff's middle is 360 eV in r²SCAN and 360 eV in the others. The vibrations of form 2 were run separately, in 6 minutes on an H100, and aren't among its listed runs.", "lab_check": "This method missed its lab check. The main method differed from 11 measured barriers of a metal's own adatom, on faces of Al, Cu, Ir, Rh and W, by 22% on average (9 too high), and gave no value for 1 more. Our limit for passing is 20%. Vacancies, formation energies and compounds' faces are unchecked.", "our_tests": "In r²SCAN, on pure metals, larger slabs moved 47 defects' easiest barriers on average by 5% of their mean size (0.29 eV at most, and 8 by over 10%), their formation energies by 10% (0.22 eV, and 22), and 39 activation energies by 4% (0.28 eV, and 7). Denser k-points moved barriers and activation energies by under 1% on average, and δD's prefactor by up to twofold. Compounds' faces weren't tested so. A search can miss a lower form or route. ", "about": "As this defect travels it carries 1 Si atom the other way. A migration barrier is the highest saddle of the lowest route found on which the defect advances without end, over the lowest form that has the same atoms, which needn't lie on that route. How much it carries depends on its number too, so the activation energy adds its formation energy, with atoms taken from or given to the bulk. That is an effective energy at 300 °C, with the chemical potentials that the bulk's single defects set at the exact composition. δD is its number per area in equilibrium, with its vibrations' entropy, times its diffusion coefficient and an atom's volume, on a terrace with no steps or thermal expansion. Neither δD nor the activation energy is given where it forms for under 0.15 eV in this slab, since a face with so cheap a defect wouldn't stay in this form. Rates are from classical harmonic transition-state theory, with the forms in equilibrium with each other, and are poor for barriers under about 0.15 eV. All methods use r²SCAN's vibrations of all the free atoms, in which any mode under 1.0 THz counts as that, but for a saddle's unstable one. Diffusion is that of a walk on the listed hops. A hop with no prefactor of its own takes that of r²SCAN's limiting one, and a form with no vibrations of its own takes the entropy of r²SCAN's lowest. The walk's count of parallel paths can be threefold off. The temperatures stand for a working chip, an accelerated test and the hottest step in making its wiring, at zero pressure. The current's force isn't calculated here. Lengths are in Å, volumes in Å³, charges in e and moments in μB. Directions have three indices. Bader charges are rough, and are left out where the program found their basins unstable.", "search": {"about": "The potential tried hops of near atoms of either element into an empty site, and of two in a chain where one alone fell back. The defect had to stay within about 5 Å across, with at most three further misplaced atoms or empty sites, and no deeper than 1.6 Å. It sought no saddle over 7 eV. r²SCAN screened the likely hops by single points, and refined the lowest routes by climbing-image elastic bands.", "on the potential": {"forms": 5, "elastic bands": 44}, "in r²SCAN": {"single points": 17, "relaxations": 5, "elastic bands": 8}}, "supercell": [[9.5532, -6.5569, 0.0], [9.5532, 6.5569, 0.0], [0.0, 0.0, 24.0]], "top layers of the clean face, in r²SCAN": {"Si": {"mean Bader charge": -0.34}}, "forms, with energies over each method's lowest": [{"form": 1, "energy, eV": {"r²SCAN": 0.0, "PBEsol": 0.05, "RPBE": 0.0}, "in r²SCAN": {"parts": [{"part": "Si vacancy", "site's depth under the top": 0.0, "neighbours": {"Si": "1 at 2.34, 1 at 2.38, 1 at 2.43, 1 at 2.46", "Ta": "1 at 2.98, 1 at 3.06"}, "neighbours in the perfect cell": {"Si": "1 at 2.44, 1 at 2.49, 1 at 2.51, 1 at 2.60", "Ta": "2 at 2.97"}, "neighbours' mean Bader charges": {"Si": -0.42, "Ta": 0.97}}], "structure": {"elements, in order": "Si24Ta12Si35Ta12", "positions": [[2.3883, 1.0928, 6.5], [10.8065, -3.2784, 7.1553], [13.0765, -1.0928, 7.1553], [10.8065, -1.0928, 8.4659], [13.0765, -3.2784, 8.4659], [2.3883, 1.0928, 9.1212], [7.1649, 1.0928, 6.5], [6.0299, 3.2785, 7.1553], [8.2999, 5.4641, 7.1553], [15.5831, -1.0928, 8.4659], [8.2999, 3.2785, 8.4659], [7.1649, 1.0928, 9.1212], [11.9415, 1.0928, 6.5], [10.8065, 3.2785, 7.1553], [3.5233, -1.0928, 7.1553], [10.8065, 5.4641, 8.4659], [13.0765, 3.2785, 8.4659], [11.9415, 1.0928, 9.1212], [16.7181, 1.0928, 6.5], [6.0299, -3.2784, 7.1553], [8.2999, -1.0928, 7.1553], [6.0299, -1.0928, 8.4659], [8.2999, -3.2784, 8.4659], [16.7181, 1.0928, 9.1212], [9.5532, -5.4641, 7.8106], [13.1357, -1.0928, 9.8789], [10.7474, -3.2784, 9.8789], [4.7766, 1.0928, 7.8106], [8.3591, 5.4641, 9.8789], [5.9708, 3.2785, 9.8789], [9.5532, 1.0928, 7.8106], [3.5825, -1.0928, 9.8789], [10.7474, 3.2785, 9.8789], [14.3298, 1.0928, 7.8106], [8.3591, -1.0928, 9.8789], [5.9708, -3.2784, 9.8789], [9.5508, -5.4635, 10.6155], [13.19, -3.2685, 11.3166], [10.7054, -1.1131, 11.3117], [13.1997, -1.0867, 12.6042], [10.6795, -3.3135, 12.7599], [9.54, -5.4526, 13.2901], [2.2346, 1.1546, 14.6839], [13.191, -1.0357, 15.2948], [4.7769, 1.0956, 10.553], [8.4111, 3.2878, 11.3124], [15.4787, -1.1101, 11.3156], [8.4521, 5.4821, 12.6141], [5.9099, 3.2774, 12.7478], [4.7443, 1.0986, 13.1344], [7.0609, 1.1398, 14.7332], [4.7326, 1.1194, 15.6078], [8.4442, 5.4905, 15.198], [9.5563, 1.0952, 10.554], [13.1912, 3.2845, 11.3112], [10.7005, 5.4496, 11.3252], [3.6397, -1.0827, 12.5986], [10.6908, 3.2585, 12.7498], [9.5368, 1.0898, 13.126], [11.8973, 1.1223, 14.7395], [9.5357, 1.134, 15.6029], [3.6417, -1.0267, 15.2762], [14.3404, 1.0918, 10.5562], [8.4086, -3.2756, 11.3078], [5.9104, -1.1101, 11.3035], [8.4217, -1.0673, 12.5666], [5.9102, -3.2969, 12.7329], [14.3174, 1.0948, 13.127], [16.8614, 1.1017, 14.8197], [14.3875, 1.0867, 15.5672], [8.4058, -1.002, 15.3084], [2.3823, 1.0995, 11.9243], [10.7702, -1.054, 13.9786], [13.0792, -3.2984, 14.0094], [7.1463, 1.1004, 11.9519], [15.5606, -1.0179, 13.9859], [8.311, 3.2335, 13.9843], [11.9299, 1.0974, 11.9569], [10.8055, 5.4948, 14.0061], [13.1202, 3.2524, 14.0055], [16.71, 1.0874, 11.9819], [6.0225, -1.0475, 13.9596], [8.2976, -3.213, 13.9768]]}}}, {"form": 2, "energy, eV": {"r²SCAN": 0.07, "PBEsol": 0.0, "RPBE": 0.07}, "in r²SCAN": {"parts": [{"part": "Si vacancy", "site's depth under the top": 0.0}, {"part": "Si vacancy", "site's depth under the top": 0.0}, {"part": "Si adatom", "height over the top": -0.56, "straight beneath": "Si, 2.5 down", "neighbours": {"Si": "1 at 2.45, 1 at 2.52, 1 at 2.80", "Ta": "1 at 2.51, 1 at 2.65, 1 at 2.70"}}], "the parts' distances from each other": [4.78, 4.2, 2.26], "its vibrations' entropy over form 1's, in k": 0.1, "its share of these defects at 300 °C": 0.2}}, {"form": 3, "energy, eV": {"r²SCAN": 0.73, "PBEsol": 0.97, "RPBE": 0.73}, "in r²SCAN": {"parts": [{"part": "Si vacancy", "site's depth under the top": 0.9}]}}, {"form": 4, "energy, eV": {"r²SCAN": 1.16, "PBEsol": 1.12, "RPBE": 1.05}, "in r²SCAN": {"parts": [{"part": "Si vacancy", "site's depth under the top": 0.3}, {"part": "Si vacancy", "site's depth under the top": 0.0}, {"part": "Si adatom", "height over the top": -0.45, "straight beneath": "Si, 2.6 down", "neighbours": {"Si": "1 at 2.46, 1 at 2.58, 1 at 2.95", "Ta": "1 at 2.54, 1 at 2.62, 1 at 2.76"}}], "the parts' distances from each other": [4.57, 3.18, 2.32]}}, {"form": 5, "energy, eV": {"r²SCAN": 1.58, "PBEsol": 1.59, "RPBE": 1.43}, "in r²SCAN": {"parts": [{"part": "Si vacancy", "site's depth under the top": 0.3}]}}], "hops, with energies likewise": [{"hop": 1, "from form": 1, "to form": 2, "moves": ["Si goes 2.22 Å, from Si's site to off the sites"], "saddle, eV": {"r²SCAN": 0.65, "PBEsol": 0.6, "RPBE": 0.56}}, {"hop": 2, "from form": 3, "to form": 1, "moves": ["Si goes 2.21 Å, from Si's site to Si's site"], "saddle, eV": {"r²SCAN": 1.07, "PBEsol": 1.23, "RPBE": 1.03}}, {"hop": 3, "from form": 1, "to form": 2, "moves": ["Si goes 2.38 Å, from Si's site to Si's site", "Si goes 2.21 Å, from Si's site to off the sites"], "saddle, eV": {"r²SCAN": 1.13, "PBEsol": 1.14, "RPBE": 1.06}, "r²SCAN Vineyard prefactor from form 1, THz": 20.0}, {"hop": 4, "from form": 1, "to form": 3, "moves": ["Si goes 2.3 Å, from Si's site to Si's site"], "saddle, eV": {"r²SCAN": 1.14, "PBEsol": 1.23, "RPBE": 1.08}, "r²SCAN Vineyard prefactor from form 1, THz": 11.0}, {"hop": 5, "from form": 5, "to form": 1, "moves": ["Si goes 2.27 Å, from Si's site to Si's site"], "saddle, eV": {"r²SCAN": 1.65, "PBEsol": 1.65, "RPBE": 1.47}}, {"hop": 6, "from form": 4, "to form": 5, "moves": ["Si goes 2.29 Å, from off the sites to Si's site"], "saddle, eV": {"r²SCAN": 2.02, "PBEsol": 1.98, "RPBE": 1.81}}, {"hop": 7, "from form": 1, "to form": 4, "moves": ["Si goes 3.23 Å, from Si's site to off the sites"], "saddle, eV": {"r²SCAN": 2.25, "PBEsol": 2.25, "RPBE": 2.03}, "r²SCAN Vineyard prefactor from form 1, THz": 160.0}], "directions": {"along [010]": {"the hops in one period of r²SCAN's route, each in some orientation and sense": [3, 1], "limiting hop": {"r²SCAN": 3, "PBEsol": 3, "RPBE": 3}, "migration barrier, eV": {"r²SCAN": 1.13, "PBEsol": 1.14, "RPBE": 1.06, "spread": "0.07 eV, or 7% of their mean size"}, "activation energy, with its formation, eV": {"r²SCAN": 1.4, "RPBE": 1.3, "spread": "0.10 eV, or 7% of their mean size"}, "rates": {"r²SCAN unstable mode, i THz": 3.8, "r²SCAN Vineyard prefactor from form 1, in the fixed cell, THz": 20.0, "prefactor in a method with another limiting hop or lowest form, from r²SCAN's vibrations of those, as used, THz": {"PBEsol": 18.0}, "log10 of the passages over one such saddle each way, per second, over the number of defects in the lowest form": {"100 °C": {"r²SCAN": -2.0, "PBEsol": -2.1, "RPBE": -1.0, "spread": 1.1}, "300 °C": {"r²SCAN": 3.3, "PBEsol": 3.3, "RPBE": 4.0, "spread": 0.7}, "400 °C": {"r²SCAN": 4.8, "PBEsol": 4.7, "RPBE": 5.4, "spread": 0.7}}}, "log10 of the defect's own diffusion coefficient at 300 °C, in cm²/s": {"r²SCAN": -11.3, "PBEsol": -11.5, "RPBE": -10.7}, "log10 of δD, in cm³/s": {"100 °C": {"r²SCAN": -28.6, "RPBE": -27.3, "spread": 1.3}, "300 °C": {"r²SCAN": -22.0, "RPBE": -21.1, "spread": 0.9}, "400 °C": {"r²SCAN": -20.2, "RPBE": -19.4, "spread": 0.8}}, "limiting saddle, in r²SCAN": {"moving atoms": [{"element": "Si", "neighbours": {"Si": "1 at 2.29, 2 at 2.50", "Ta": "1 at 2.67"}, "Bader charge": -0.12}, {"element": "Si", "off the straight line": 0.41, "neighbours": {"Si": "1 at 2.31, 1 at 2.50, 1 at 2.60", "Ta": "1 at 2.68, 1 at 2.83, 1 at 3.01, 1 at 3.06"}, "Bader charge": -0.39}], "structure": {"elements, in order": "Si24Ta12Si35Ta12", "positions": [[2.3883, 1.0928, 6.5], [10.8065, -3.2784, 7.1553], [13.0765, -1.0928, 7.1553], [10.8065, -1.0928, 8.4659], [13.0765, -3.2784, 8.4659], [2.3883, 1.0928, 9.1212], [7.1649, 1.0928, 6.5], [6.0299, 3.2785, 7.1553], [8.2999, 5.4641, 7.1553], [15.5831, -1.0928, 8.4659], [8.2999, 3.2785, 8.4659], [7.1649, 1.0928, 9.1212], [11.9415, 1.0928, 6.5], [10.8065, 3.2785, 7.1553], [3.5233, -1.0928, 7.1553], [10.8065, 5.4641, 8.4659], [13.0765, 3.2785, 8.4659], [11.9415, 1.0928, 9.1212], [16.7181, 1.0928, 6.5], [6.0299, -3.2784, 7.1553], [8.2999, -1.0928, 7.1553], [6.0299, -1.0928, 8.4659], [8.2999, -3.2784, 8.4659], [16.7181, 1.0928, 9.1212], [9.5532, -5.4641, 7.8106], [13.1357, -1.0928, 9.8789], [10.7474, -3.2784, 9.8789], [4.7766, 1.0928, 7.8106], [8.3591, 5.4641, 9.8789], [5.9708, 3.2785, 9.8789], [9.5532, 1.0928, 7.8106], [3.5825, -1.0928, 9.8789], [10.7474, 3.2785, 9.8789], [14.3298, 1.0928, 7.8106], [8.3591, -1.0928, 9.8789], [5.9708, -3.2784, 9.8789], [9.5565, -5.4617, 10.557], [13.1985, -3.2777, 11.2998], [10.7017, -1.0826, 11.2806], [13.1995, -1.0805, 12.5904], [10.6833, -3.2563, 12.6329], [9.4843, -5.5205, 13.0812], [1.3965, 1.7641, 14.7156], [13.1809, -1.0297, 15.2896], [4.7722, 1.0896, 10.579], [8.4169, 3.2782, 11.3165], [15.4768, -1.1202, 11.3158], [8.4309, 5.4393, 12.6203], [5.8973, 3.2484, 12.7698], [4.746, 1.0825, 13.2046], [7.0386, 1.1191, 14.6994], [3.676, 1.0658, 15.4609], [8.4721, 5.5067, 15.1848], [9.552, 1.1007, 10.549], [13.1928, 3.2923, 11.3152], [10.7046, 5.4414, 11.3286], [3.6442, -1.0744, 12.6391], [10.6984, 3.2955, 12.7865], [9.5349, 1.0883, 13.1214], [11.8678, 1.1135, 14.7386], [9.517, 1.1108, 15.5939], [3.6954, -1.2231, 15.3686], [14.3331, 1.0945, 10.5502], [8.398, -3.2752, 11.2969], [5.9152, -1.1168, 11.3339], [8.414, -1.078, 12.5855], [5.9401, -3.3065, 12.7624], [14.3272, 1.0808, 13.1169], [16.8301, 1.0814, 14.8225], [14.382, 1.0802, 15.5582], [8.4133, -1.03, 15.2765], [2.3711, 1.0947, 11.9493], [10.7835, -1.0663, 13.957], [13.0308, -3.2707, 13.9829], [7.1538, 1.0997, 11.9343], [15.5602, -1.0411, 13.9803], [8.2996, 3.2207, 14.002], [11.9309, 1.1082, 11.9534], [10.8332, 5.5812, 14.0346], [13.1168, 3.2071, 13.9926], [16.708, 1.0789, 11.965], [6.0159, -1.0632, 14.007], [8.4044, -3.2703, 13.9789]]}}}, "across [010]": {"the hops in one period of r²SCAN's route, each in some orientation and sense": [7, 6, 5], "limiting hop": {"r²SCAN": 7, "PBEsol": 7, "RPBE": 7}, "migration barrier, eV": {"r²SCAN": 2.25, "PBEsol": 2.25, "RPBE": 2.03, "spread": "0.22 eV, or 10% of their mean size"}, "activation energy, with its formation, eV": {"r²SCAN": 2.52, "RPBE": 2.27, "spread": "0.25 eV, or 10% of their mean size"}, "rates": {"r²SCAN unstable mode, i THz": 4.5, "r²SCAN Vineyard prefactor from form 1, in the fixed cell, THz": 160.0, "modes too soft to be harmonic, which count as 1.0 THz, with a slightly unstable one negative": [0.7], "prefactor in a method with another limiting hop or lowest form, from r²SCAN's vibrations of those, as used, THz": {"PBEsol": 140.0}, "log10 of the passages over one such saddle each way, per second, over the number of defects in the lowest form": {"100 °C": {"r²SCAN": -16.2, "PBEsol": -16.2, "RPBE": -13.2, "spread": 3.0}, "300 °C": {"r²SCAN": -5.6, "PBEsol": -5.6, "RPBE": -3.6, "spread": 2.0}, "400 °C": {"r²SCAN": -2.7, "PBEsol": -2.7, "RPBE": -1.0, "spread": 1.7}}}, "log10 of the defect's own diffusion coefficient at 300 °C, in cm²/s": {"r²SCAN": -20.1, "PBEsol": -20.1, "RPBE": -18.1}, "log10 of δD, in cm³/s": {"100 °C": {"r²SCAN": -42.7, "RPBE": -39.3, "spread": 3.4}, "300 °C": {"r²SCAN": -30.8, "RPBE": -28.6, "spread": 2.2}, "400 °C": {"r²SCAN": -27.5, "RPBE": -25.6, "spread": 1.9}}, "limiting saddle, in r²SCAN": {"moving atoms": [{"element": "Si", "off the straight line": 0.51, "neighbours": {"Ta": "2 at 2.50", "Si": "1 at 3.24, 1 at 3.26"}, "Bader charge": -0.32}], "structure": {"elements, in order": "Si24Ta12Si35Ta12", "positions": [[2.3883, 1.0928, 6.5], [10.8065, -3.2784, 7.1553], [13.0765, -1.0928, 7.1553], [10.8065, -1.0928, 8.4659], [13.0765, -3.2784, 8.4659], [2.3883, 1.0928, 9.1212], [7.1649, 1.0928, 6.5], [6.0299, 3.2785, 7.1553], [8.2999, 5.4641, 7.1553], [15.5831, -1.0928, 8.4659], [8.2999, 3.2785, 8.4659], [7.1649, 1.0928, 9.1212], [11.9415, 1.0928, 6.5], [10.8065, 3.2785, 7.1553], [3.5233, -1.0928, 7.1553], [10.8065, 5.4641, 8.4659], [13.0765, 3.2785, 8.4659], [11.9415, 1.0928, 9.1212], [16.7181, 1.0928, 6.5], [6.0299, -3.2784, 7.1553], [8.2999, -1.0928, 7.1553], [6.0299, -1.0928, 8.4659], [8.2999, -3.2784, 8.4659], [16.7181, 1.0928, 9.1212], [9.5532, -5.4641, 7.8106], [13.1357, -1.0928, 9.8789], [10.7474, -3.2784, 9.8789], [4.7766, 1.0928, 7.8106], [8.3591, 5.4641, 9.8789], [5.9708, 3.2785, 9.8789], [9.5532, 1.0928, 7.8106], [3.5825, -1.0928, 9.8789], [10.7474, 3.2785, 9.8789], [14.3298, 1.0928, 7.8106], [8.3591, -1.0928, 9.8789], [5.9708, -3.2784, 9.8789], [9.5548, -5.4636, 10.6157], [13.1855, -3.2685, 11.3193], [10.6844, -1.1107, 11.2947], [13.2304, -1.0889, 12.5928], [10.6615, -3.299, 12.7247], [9.5451, -5.4435, 13.3186], [2.2557, 1.1497, 14.7189], [13.2541, -0.9789, 15.2437], [4.7783, 1.0956, 10.5604], [8.4054, 3.2887, 11.3149], [15.486, -1.1092, 11.3062], [8.4603, 5.4931, 12.6082], [5.906, 3.2708, 12.7328], [4.7574, 1.1071, 13.1465], [7.2003, 1.0834, 14.8019], [4.7931, 1.0915, 15.5837], [8.4519, 5.5098, 15.2001], [9.5515, 1.0938, 10.576], [13.1816, 3.2863, 11.3165], [10.7094, 5.4508, 11.3285], [3.6576, -1.0666, 12.599], [10.683, 3.2535, 12.7674], [9.5328, 1.0783, 13.2175], [11.8364, 1.2088, 14.7646], [9.551, 0.7698, 15.6343], [3.6447, -1.0174, 15.2898], [14.3343, 1.0943, 10.5561], [8.4153, -3.272, 11.2967], [5.9277, -1.1048, 11.3], [8.4251, -1.0808, 12.6479], [5.8768, -3.2787, 12.6767], [14.3229, 1.1026, 13.1416], [16.8316, 1.0735, 14.8356], [14.3994, 1.1342, 15.5835], [9.7987, -2.4774, 15.7365], [2.382, 1.1042, 11.9401], [10.8568, -1.0505, 13.9816], [13.0825, -3.2852, 14.0169], [7.1578, 1.0935, 11.9798], [15.5847, -1.0302, 13.964], [8.2816, 3.2714, 13.9703], [11.927, 1.0867, 11.9753], [10.8156, 5.4956, 14.0061], [13.1293, 3.2807, 14.0037], [16.7137, 1.0939, 11.9724], [5.9908, -1.0393, 13.9465], [8.2313, -3.2662, 13.9615]]}}}}, "for reference, copper's vacancy on (111), calculated alike": {"migration barrier, eV": {"r²SCAN": 0.74, "PBEsol": 0.75, "RPBE": 0.63}, "activation energy, with its formation, eV": {"r²SCAN": 1.61, "PBEsol": 1.68, "RPBE": 1.35}}, "doubts": ["Some of these results are doubtful; see the notes after them."], "notes_on_the_results": {"doubts": ["On the potential it also had a lower form that was too wide, deep or tangled to be followed.", "In r²SCAN the Si adatom on (10-10) forms for under 0.15 eV, so in equilibrium this face wouldn't stay in this form."]}, "run_times": ["r²SCAN relaxation of the crystal, and its stresses in each functional, in the DFT code (9 atoms): 90 s on 16 vCPUs (AMD EPYC).", "r²SCAN relaxation of the clean face in the DFT code (21 atoms): 18 s on 16 vCPUs (Intel Xeon).", "r²SCAN relaxation, 5 runs (83 to 84 atoms): 69 to 107 s each on 16 vCPUs (AMD EPYC 9755, Intel Xeon, Intel Xeon 6975P-C).", "r²SCAN single point, with a search for lower electronic states, in the DFT code (84 atoms): 20 s on one H100.", "PBEsol single point, with a search for lower electronic states, in the DFT code, 13 runs (83 to 84 atoms): 120 to 446 s each on 16 vCPUs (AMD EPYC, AMD EPYC 9755, Intel Xeon, Intel Xeon 6975P-C).", "RPBE single point, with a search for lower electronic states, in the DFT code (84 atoms): 16 s on one H100.", "r²SCAN vibrations in the DFT code (84 atoms): 6,706 s on 16 vCPUs (Intel Xeon).", "search for forms and paths on a learned potential, 2 runs (83 atoms): 457 to 560 s each on 16 vCPUs (AMD EPYC, Intel Xeon).", "r²SCAN single points on proposed structures in the DFT code, 3 runs (83 atoms): 177 to 271 s each on 16 vCPUs (Intel Xeon 6975P-C, Intel Xeon Platinum 8488C).", "r²SCAN climbing-image elastic band in the DFT code, 7 runs (83 atoms): 242 to 1,212 s each on 16 vCPUs (AMD EPYC, Intel Xeon, Intel Xeon 6975P-C).", "r²SCAN relaxation (83 atoms): 11 s on one H100.", "r²SCAN climbing-image elastic band in the DFT code (83 atoms): 41 s on one H100.", "r²SCAN single point, with a search for lower electronic states, in the DFT code, 12 runs (83 atoms): 194 to 1,297 s each on 16 vCPUs (AMD EPYC 9R45, Intel Xeon, Intel Xeon 6975P-C, Intel Xeon Platinum 8488C).", "RPBE single point, with a search for lower electronic states, in the DFT code, 12 runs (83 atoms): 117 to 401 s each on 16 vCPUs (AMD EPYC, AMD EPYC 9755, AMD EPYC 9R45, Intel Xeon, Intel Xeon Platinum 8375C).", "r²SCAN vibrations, for some of the atoms, in the DFT code, 3 runs (83 atoms): 127 to 145 s each on one H100.", "r²SCAN vibrations, for some of the atoms, in the DFT code, 9 runs (83 atoms): 2,703 to 8,176 s each on 16 vCPUs (AMD EPYC, AMD EPYC 9R45, Intel Xeon, Intel Xeon 6975P-C).", "r²SCAN single points on proposed structures in the DFT code (83 atoms): 8 s on one H100."]}